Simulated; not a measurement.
{"property": "core-level binding energies and their shifts (XPS)", "surface": "Ir(111), with a quarter layer of O in fcc hollows (2×2)", "species": "SiCl2 (silicon dichloride), adsorbed whole. Its Si is bonded to 1 Ir and 1 O of the surface; 1 of its Cl is bonded to 1 Ir of the surface. Within the slab 2 Ir–O bonds opened.", "structure_from": "r²SCAN+rVV10 in our DFT code relaxed it, after a search with a learned potential. It's the lowest structure found in which the adsorbate stays whole, and its reactions, which may lead lower, weren't searched for. In that functional it lies at -4.42 eV from the clean slab and the free adsorbate.", "slab": "The slab was cut from the bulk crystal, with 4 atomic layers. The lowest 2 are held at the bulk's places. Here its cell has 64 Ir, 4 O, Si and 2 Cl in all, on 1.02 nm², which makes 0.98 of the added species per nm².", "definition": "A binding energy is the energy that takes one electron out of that atom's core shell, with the other electrons relaxed and the nuclei held, as in the main line of an X-ray photoelectron spectrum (XPS). It counts from the Fermi level. For a shift from a gas, the clean face's work function is added. A shift is this line less the other, so that a positive one is a higher binding energy. Its initial-state part is the change in the depth of the shell's Kohn–Sham level without a hole, and its final-state part is the rest, which is negative where the hole is better screened. Satellites, multiplets and vibrations are left out.", "method": "Plane-wave PAW DFT in VASP 6.6.1, in r²SCAN, RPBE and PBEsol, all on that one structure, with a cutoff of 450 eV, real-space projectors, Gaussian smearing of 0.15 eV, a shifted 3×3 mesh, and the Coulomb kernel cut off across the vacuum. The PAW files are Ir, O, Si_GW and Cl_GW. Each energy is the difference of two self-consistent total energies, with and without the hole (ΔSCF). The hole is spherical and has no spin, and the rest of the core is frozen. The runs have no spin. The electron goes to the Fermi level. Our own classical correction, for a charge and its mirror image with the calculated dipole, takes out the repulsion of the hole's periodic images. Charges are Bader's, from critic2, and count the hole's own. They're only a rough guide to a shift, since a hole makes its atom's basin swell, and the border between two atoms of one element moves easily. So a species' gain of Bader electrons overstates what the hole draws from the slab, most of all where its atom is bonded to the surface. A bond here is a distance within about 0.4 Å of the sum of two covalent radii.", "scale": "The calculation gives only differences, so each functional is made to match one measured line of each element, which no shift depends on: Si 2p3/2 at 107.1 eV in SiH4 gas (our estimate from the 107.3 eV that Ozaki et al., 2016 give for Si 2p, which we take for the doublet's centre); Cl 2p3/2 at 207.39 eV in HCl gas (as given by Beach, 1985); Ir 4f7/2 at 60.8 eV from the Fermi level in iridium (as given by the X-Ray Data Booklet); O 1s at 539.9 eV in H2O gas (as given by Ozaki et al., 2016).", "known_errors": "Our lab check was on faces of metals, clean and with atoms or small molecules. r²SCAN missed 19 measured shifts of the substrate's own top atoms by 0.07 eV on average, or 20% of their mean size (RPBE by 0.06 eV and PBEsol by 0.06 eV), and by 0.1 at most, and had the right sign in 15 of the 15 of 0.2 eV or more. It missed 34 binding energies by 0.20 eV on average, or 0.05% (RPBE by 0.26 eV and PBEsol by 0.27 eV), and by 0.7 at most. In a change of those from one species or surface to another it missed by 0.29 eV, or 23% of the changes' mean size. That met our own marks. It had no case like this one, with such a species on this sort of substrate, so these values' errors may be larger. On the molecules by which we chose the PAW files, r²SCAN's shifts differed on average from those of all-electron PySCF, whose whole core relaxes, by 0.18 eV for Si (7%; 6 molecules; 0.11 eV in the final-state part alone), 0.09 eV for Cl (3%; 7 molecules; 0.03 eV in the final-state part alone) and 0.03 eV for O (2%; 8 molecules; 0.05 eV in the final-state part alone). No all-electron calculation has tested the frozen core of Ir. In tests on Al, Cu or Ru, a line moved by 0.02 eV on average and 0.07 at most with the holes twice as far apart, at the same coverage (6 holes, in PBEsol); by 0.01 eV on average and 0.02 at most with a finer k-mesh (6 holes, in PBEsol); by 0.04 eV on average and 0.14 at most with a cutoff of 600 eV and exact projectors (6 holes, in r²SCAN). At the top of a tall species the holes' distance moved one by 0.11 eV. No thicker slab of a metal was tested. No shift of a surface species from a free molecule was checked against measurements, and such a one also has the error of the face's vacuum level. The lines are for this coverage, and include the field of the species in the other cells. In three PBEsol tests outside metals, a quarter of the coverage moved a line by 0.14 to 0.37 eV, or 14 to 27% of the species' change to the vacuum level. A line also depends on its structure: bonds 0.02 Å shorter moved one molecule's Hf 4f by 0.22 eV.", "substrate": {"about": "Its own lines are of a hole in a supercell of 64 atoms of the bulk crystal, at the slab's calculated lattice. The scales' crystals have lattices of their own, so even a pure metal's line can differ a little from the one that sets its scale.", "binding_energy_eV": {"Ir 4f7/2": {"r²SCAN": 60.81, "RPBE": 60.81, "PBEsol": 60.81}}, "clean_face's_work_function_eV": {"r²SCAN": 5.71, "RPBE": 5.47, "PBEsol": 5.73}, "work_function_with_the_species_in_r²SCAN_eV": 5.87}, "lines": [{"line": "Si 2p3/2", "atom": "Si1", "which_is": "Si in SiCl2, bonded to 2 Cl, and to O and Ir of the surface", "atoms_like_it_with_itself": 1, "bond_lengths_ang": {"Cl": [2.03, 2.19], "surface O": [1.62], "surface Ir": [2.32]}, "height_over_the_clean_face's_outermost_heavy_atom_ang": 0.9, "binding_energy_eV": {"r²SCAN": 100.68, "RPBE": 100.66, "PBEsol": 100.68}, "shifts": [{"from": "free SiCl2's Si bonded to 2 Cl", "eV": {"r²SCAN": -2.84, "RPBE": -2.94, "PBEsol": -2.82}, "initial-state_part_in_r²SCAN_eV": 0.25, "final-state_part_in_r²SCAN_eV": -3.09}], "in_r²SCAN": {"bader_charge_without_and_with_the_hole_e": [2.61, 1.87], "species'_gain_of_bader_electrons_with_the_hole": 1.32, "correction_for_the_hole's_images_already_included_eV": -0.02}}, {"line": "Cl 2p3/2", "atom": "Cl2", "which_is": "Cl in SiCl2, bonded to Si, and to Ir of the surface", "atoms_like_it_with_itself": 1, "bond_lengths_ang": {"Si": [2.19], "surface Ir": [2.46]}, "height_over_the_clean_face's_outermost_heavy_atom_ang": 1.3, "binding_energy_eV": {"r²SCAN": 198.67, "RPBE": 198.73, "PBEsol": 198.74}, "shifts": [{"from": "free SiCl2's Cl bonded to Si", "eV": {"r²SCAN": -1.75, "RPBE": -1.86, "PBEsol": -1.67}, "initial-state_part_in_r²SCAN_eV": 1.01, "final-state_part_in_r²SCAN_eV": -2.76}], "in_r²SCAN": {"bader_charge_without_and_with_the_hole_e": [-0.58, -0.04], "species'_gain_of_bader_electrons_with_the_hole": 0.66, "correction_for_the_hole's_images_already_included_eV": -0.03}}, {"line": "Cl 2p3/2", "atom": "Cl3", "which_is": "Cl in SiCl2, bonded to Si", "atoms_like_it_with_itself": 1, "bond_lengths_ang": {"Si": [2.03]}, "height_over_the_clean_face's_outermost_heavy_atom_ang": 2.6, "binding_energy_eV": {"r²SCAN": 198.78, "RPBE": 198.85, "PBEsol": 198.81}, "shifts": [{"from": "free SiCl2's Cl bonded to Si", "eV": {"r²SCAN": -1.65, "RPBE": -1.74, "PBEsol": -1.61}, "initial-state_part_in_r²SCAN_eV": 0.21, "final-state_part_in_r²SCAN_eV": -1.86}], "in_r²SCAN": {"bader_charge_without_and_with_the_hole_e": [-0.73, -0.03], "species'_gain_of_bader_electrons_with_the_hole": 0.7, "correction_for_the_hole's_images_already_included_eV": -0.14}}, {"line": "Ir 4f7/2", "atom": "Ir4", "which_is": "surface Ir bonded to 9 Ir, and to Si of the species", "atoms_like_it_with_itself": 1, "bond_lengths_ang": {"Ir": "2.65 to 2.77", "species Si": [2.32]}, "height_over_the_clean_face's_outermost_heavy_atom_ang": -1.2, "binding_energy_eV": {"r²SCAN": 60.58, "RPBE": 60.57, "PBEsol": 60.56}, "shifts": [{"from": "the substrate's own line", "eV": {"r²SCAN": -0.23, "RPBE": -0.23, "PBEsol": -0.25}, "initial-state_part_in_r²SCAN_eV": -0.42, "final-state_part_in_r²SCAN_eV": 0.19}], "in_r²SCAN": {"bader_charge_without_and_with_the_hole_e": [-0.56, -0.67], "correction_for_the_hole's_images_already_included_eV": 0.0}}, {"line": "O 1s", "atom": "O5", "which_is": "surface O bonded to Ir, and to Si of the species", "atoms_like_it_with_itself": 1, "bond_lengths_ang": {"Ir": [2.05], "species Si": [1.62]}, "height_over_the_clean_face's_outermost_heavy_atom_ang": 0.8, "binding_energy_eV": {"r²SCAN": 529.13, "RPBE": 529.23, "PBEsol": 529.39}, "in_r²SCAN": {"bader_charge_without_and_with_the_hole_e": [-1.27, -0.83], "correction_for_the_hole's_images_already_included_eV": -0.01}}, {"line": "Ir 4f7/2", "atom": "Ir6", "which_is": "surface Ir bonded to 9 Ir, and to Cl of the species", "atoms_like_it_with_itself": 1, "bond_lengths_ang": {"Ir": "2.70 to 2.77", "species Cl": [2.46]}, "height_over_the_clean_face's_outermost_heavy_atom_ang": -1.2, "binding_energy_eV": {"r²SCAN": 60.42, "RPBE": 60.43, "PBEsol": 60.45}, "shifts": [{"from": "the substrate's own line", "eV": {"r²SCAN": -0.39, "RPBE": -0.38, "PBEsol": -0.36}, "initial-state_part_in_r²SCAN_eV": -0.42, "final-state_part_in_r²SCAN_eV": 0.03}], "in_r²SCAN": {"bader_charge_without_and_with_the_hole_e": [0.07, -0.09], "correction_for_the_hole's_images_already_included_eV": 0.0}}], "agreement_of_the_functionals": {"shifts_whose_sign_they_agree_on": 5, "shifts_whose_sign_they_disagree_on": 0, "their_mean_span": "0.10 eV, or 7% of the shifts' mean size"}, "clean_face's_top_atoms'_binding_energies_in_r²SCAN_eV": ["O bonded to 3 Ir, 0.0 Å deep: 530.22", "Ir bonded to O and 9 Ir, 1.2 Å deep: 60.71", "Ir bonded to 9 Ir, 1.3 Å deep: 60.08", "Ir bonded to 12 Ir, 3.4 Å deep: 60.88"], "structure": {"about": "In Å, with z along the outward normal. The atoms with lines are numbered, and the rest of the species and the slab's nearest atoms follow.", "cell_ang": [[10.844, 0.0, 0.0], [-5.422, 9.391, 0.0], [0.0, 0.0, 21.0]], "atoms": ["Si1 0.00 0.00 0.00", "Cl2 -1.76 -1.25 0.35", "Cl3 0.15 1.13 1.68", "Ir4 -0.33 0.96 -2.09", "O5 1.16 -1.12 -0.10", "Ir6 -1.70 -1.41 -2.10", "Ir 1.07 -1.43 -2.13", "Ir -1.69 3.24 -2.10", "Ir 1.02 3.25 -2.17", "Ir -3.02 1.00 -2.11", "Ir -0.34 -0.62 -4.30", "Ir -1.69 -2.96 -4.32", "Ir -3.03 -0.62 -4.33", "Ir -3.11 -3.74 -2.10", "Ir -4.42 -1.48 -2.10", "Ir -1.70 1.73 -4.33", "Ir 1.02 1.72 -4.34", "Ir 2.41 0.97 -2.19", "Ir -0.29 -3.76 -2.11", "O -4.41 0.14 -0.89", "Ir 3.73 -1.39 -2.18", "O -1.71 -4.53 -0.86", "Ir 2.35 -3.74 -2.10"]}, "run_times": ["the ground state of a slab in VASP, in PBEsol and then RPBE and then r²SCAN (71 atoms): 1,950 s on 16 vCPUs (Intel Xeon).", "a core hole of a slab in VASP, in PBEsol and then RPBE and then r²SCAN, 6 runs (71 atoms): 1,685 to 3,126 s each on 16 vCPUs (AMD EPYC, Intel Xeon)."]}